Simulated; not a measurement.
{"material": "amorphous SiO₂/largely crystalline HfO₂ with an oxide layer of 75% Al and 25% Nb", "family": "dipole layers between amorphous silica and largely crystalline hafnia", "design": {"dopant": "Nb", "codopant": "Al", "share": 75}, "added_cations_1e14_per_cm2": {"Al": 5.44, "Nb": 1.81}, "method": "Learned potentials made this structure. NEP89 quenched the two films, and PET-MAD relaxed them, and then, with every mass set to 25 u, melted the middle of the stack at 5000 K, held it at 3200 K for 4.5 ps, cooled it to 1400 K in 9 ps and then to 100 K, and relaxed it. r²SCAN at 500 eV (PAW, Γ point, dipole correction) then relaxed it for up to 12 steps, towards 0.12 eV/Å. Atoms tagged 0 stayed where the potentials put them, and those tagged 2 moved as one body. The undoped stacks' and crystalline oxides' values were calculated beforehand in the DFT code, with the same PAW files. A threshold shift is the vacuum step of a blank, which is the same stack with a layer of HfO₂, less this stack's.", "check_against_measurements": "This method missed its check: for six elements, differences between mean shifts were 0.32 V off, where 0.25 was allowed and predicting no change gives 0.44. That supports a large change's direction, and not its size. The other quantities are unchecked. Measured with Al alone, in other stacks: +40 mV for each 10¹⁴/cm² (Suarez-Segovia et al., IEEE Electron Device Letters), and +0.12 V for 0.56 nm of its oxide (Zheng et al., IEEE Transactions on Electron Devices, 2022). No measured shift was compared for Nb.", "limits": "There is no silicon channel, gate metal or fixed charge, and the layer was put at the interface by hand. The potentials have no explicit long-range electrostatics. PET-MAD's energies favour large dipoles more than r²SCAN's do, so it probably exaggerates differences between layers. The slab's free faces can set its gap. The melt's height is fixed by an assumed volume for each oxide, which the added thickness mostly repeats.", "note": "This is one small glass. Its step scatters from glass to glass by 0.6 to 1.2 V, depending on the layer, so only the mean of many is a prediction. A state's shares are as the DFT code divides it among the atoms, and another division would give other shares.", "zero_of_the_shifts": "The blank only adds HfO₂ to HfO₂, which should shift nothing, yet its vacuum step lies 0.26 ± 0.05 V from that of the stack with no layer, for an unknown cause. So the zero of these shifts is unsure by about that much, and those from the blank were mostly more negative than the measured ones.", "threshold_shift_of_all_cells_V": {"mean": 0.291, "standard_error": 0.074, "cells": 128, "mean_from_the_stack_with_no_layer": 0.556}, "r2SCAN": {"vacuum_step_hafnia_less_silica_eV": -1.449, "slab_gap_eV": 3.76, "highest_filled_state_shares": {"O": 0.96, "Si": 0.0, "Hf": 0.04, "Nb": 0.0, "Al": 0.0}, "lowest_empty_state_shares": {"O": 0.33, "Si": 0.01, "Hf": 0.09, "Nb": 0.56, "Al": 0.01}, "threshold_shift_V": 0.173, "largest_force_left_eV_per_angstrom": 0.109, "dopants": {"Al": {"effective_coordination_number": 4.61, "oxygen_bond_angstrom": 1.825, "share_of_its_oxygens_on_Si": 0.28, "share_of_its_oxygens_on_Hf": 0.68}, "Nb": {"effective_coordination_number": 5.21, "oxygen_bond_angstrom": 1.963, "share_of_its_oxygens_on_Si": 0.25, "share_of_its_oxygens_on_Hf": 0.67}}, "Si_O_Si_bridges": 41, "oxygens_on_one_Si": 14, "O_O_bonds": 0}, "structure_from_the_learned_potentials": {"cell_angstrom": [10.5, 10.5, 29.0], "elements": "O O O O O O Si O Si Si Si O O O O O Si Si Si O O O O O O Si Si Si O O O Si O O O O Si O O O O Si O O O O Si Si O O Si Si O O Si O O O O O Si Si Si Si O O O Si O O O Si O O Hf O O Hf Hf Hf O O O Hf O O O O Hf O O O Hf O O Hf O O O O Hf O Hf O O Hf O O O O O O Hf Hf Hf O Hf Hf O O O Hf Hf O Hf O O O Hf O Hf O O O O O O O O Hf Hf O O Hf O Nb O Al O Al O Al O Nb O O O Al O O Al Al O O O O", "tags": "0100011001001011101011011001110111101000011011110111000011000001101010102222111211211221221221212221112212222111221111111222111212112121212222111111111111111111111111", "positions_angstrom": [[2.609, 7.785, 8.348], [6.377, 8.291, 11.15], [5.663, 5.964, 8.565], [4.306, 8.141, 6.4], [8.296, 1.01, 6.236], [9.021, 7.648, 11.698], [9.08, 0.168, 12.191], [8.242, 5.737, 7.56], [5.286, 4.387, 8.499], [8.112, 2.563, 13.424], [10.488, 8.053, 6.514], [6.395, 3.799, 7.49], [8.55, 1.709, 12.127], [2.153, 3.563, 5.78], [5.144, 3.786, 9.986], [1.323, 9.762, 9.466], [10.141, 4.173, 11.982], [8.825, 5.439, 6.074], [1.268, 8.172, 9.182], [3.838, 4.085, 7.837], [4.075, 1.484, 9.532], [0.106, 5.666, 12.486], [0.274, 1.742, 6.07], [4.046, 2.586, 12.035], [5.207, 9.742, 13.084], [6.728, 1.001, 6.567], [0.624, 3.317, 6.314], [4.046, 9.824, 14.204], [7.811, 6.631, 9.821], [5.999, 0.273, 10.702], [6.477, 1.127, 8.195], [5.354, 0.514, 9.231], [8.611, 4.095, 12.757], [7.716, 9.906, 12.602], [2.466, 3.606, 10.037], [6.797, 8.0, 7.584], [0.96, 3.332, 9.463], [1.538, 8.068, 5.996], [9.853, 0.628, 8.264], [2.889, 5.972, 6.325], [6.051, 10.086, 6.143], [0.052, 7.245, 11.924], [0.809, 1.787, 9.908], [4.785, 4.361, 5.42], [10.25, 10.391, 13.212], [10.329, 4.133, 10.38], [8.418, 1.888, 17.899], [0.149, 0.363, 9.614], [9.567, 6.902, 5.776], [9.584, 10.333, 10.691], [6.281, 9.713, 11.894], [7.502, 7.149, 11.308], [9.976, 4.324, 5.744], [4.895, 9.647, 8.464], [7.15, 6.618, 8.377], [6.222, 2.207, 5.583], [4.167, 8.754, 15.438], [0.991, 7.431, 10.618], [7.487, 4.775, 5.311], [0.604, 3.731, 7.868], [3.409, 4.463, 6.303], [5.507, 8.925, 7.146], [6.265, 3.812, 5.869], [3.877, 2.841, 10.444], [0.993, 1.143, 15.238], [0.049, 7.833, 8.166], [0.511, 3.07, 12.73], [2.859, 7.511, 6.764], [6.545, 2.635, 13.782], [9.984, 9.557, 6.165], [4.236, 0.807, 14.969], [9.77, 0.587, 6.657], [8.907, 3.633, 21.675], [1.914, 8.884, 21.682], [7.157, 10.298, 22.16], [3.657, 1.238, 23.689], [5.057, 9.654, 17.747], [8.191, 6.564, 16.403], [0.396, 0.326, 16.968], [5.409, 2.385, 23.263], [2.443, 7.764, 18.625], [1.825, 6.256, 15.07], [3.663, 8.93, 23.64], [9.015, 9.235, 19.362], [6.226, 5.945, 17.378], [1.91, 6.162, 21.872], [7.16, 6.489, 23.685], [0.191, 4.921, 20.047], [7.159, 5.048, 22.159], [1.91, 3.635, 21.678], [8.81, 6.647, 14.344], [5.412, 3.631, 21.676], [3.658, 10.297, 22.164], [5.493, 4.03, 18.631], [8.909, 8.882, 21.679], [1.548, 7.55, 16.725], [0.16, 6.489, 23.687], [5.408, 0.911, 21.875], [7.159, 1.24, 23.685], [6.783, 8.0, 16.03], [4.461, 2.681, 13.968], [4.315, 2.799, 16.549], [8.908, 2.386, 23.26], [3.66, 3.68, 23.634], [10.193, 7.068, 16.243], [1.911, 7.634, 23.265], [1.91, 0.912, 21.874], [0.158, 1.24, 23.687], [3.661, 6.487, 23.685], [3.725, 5.471, 19.983], [7.111, 5.434, 20.07], [0.343, 9.076, 17.975], [0.159, 10.299, 22.163], [3.66, 5.048, 22.159], [5.978, 2.623, 19.86], [9.062, 5.082, 17.745], [2.916, 4.735, 15.861], [1.816, 6.069, 19.589], [7.822, 2.176, 19.385], [4.77, 4.505, 14.916], [0.109, 10.339, 20.099], [5.41, 7.634, 23.261], [1.909, 2.385, 23.263], [0.158, 8.93, 23.638], [4.044, 0.906, 17.228], [7.365, 4.931, 15.315], [2.548, 3.433, 14.261], [8.909, 0.909, 21.872], [1.82, 9.418, 19.544], [5.408, 8.883, 21.676], [6.048, 3.999, 16.57], [3.719, 9.88, 20.086], [5.41, 6.16, 21.87], [2.185, 0.442, 17.938], [7.157, 8.931, 23.635], [4.812, 1.448, 18.941], [7.159, 3.682, 23.637], [7.086, 9.84, 19.965], [0.156, 3.682, 23.634], [0.159, 5.05, 22.16], [8.91, 7.634, 23.264], [8.91, 6.161, 21.873], [8.364, 7.587, 18.406], [9.029, 6.009, 19.542], [0.594, 7.836, 13.338], [5.172, 7.824, 16.905], [0.049, 7.452, 19.911], [0.052, 4.226, 17.137], [1.531, 3.359, 16.499], [5.378, 9.226, 19.658], [10.313, 4.568, 15.265], [5.502, 5.785, 19.206], [9.173, 2.282, 14.592], [0.622, 2.851, 14.655], [1.366, 5.508, 17.696], [2.66, 9.796, 13.431], [3.732, 6.5, 16.754], [7.745, 5.457, 13.679], [9.916, 2.475, 17.508], [6.906, 6.084, 12.336], [0.066, 6.329, 14.558], [1.039, 9.498, 13.917], [7.243, 2.42, 16.915], [1.14, 9.263, 15.676], [8.884, 0.271, 17.804], [5.332, 7.571, 18.988]]}, "structure_after_r2SCAN": {"cell_angstrom": [10.5, 10.5, 29.0], "elements": "O O O O O O Si O Si Si Si O O O O O Si Si Si O O O O O O Si Si Si O O O Si O O O O Si O O O O Si O O O O Si Si O O Si Si O O Si O O O O O Si Si Si Si O O O Si O O O Si O O Hf O O Hf Hf Hf O O O Hf O O O O Hf O O O Hf O O Hf O O O O Hf O Hf O O Hf O O O O O O Hf Hf Hf O Hf Hf O O O Hf Hf O Hf O O O Hf O Hf O O O O O O O O Hf Hf O O Hf O Nb O Al O Al O Al O Nb O O O Al O O Al Al O O O O", "tags": "0100011001001011101011011001110111101000011011110111000011000001101010102222111211211221221221212221112212222111221111111222111212112121212222111111111111111111111111", "positions_angstrom": [[2.609, 7.785, 8.348], [6.602, 8.427, 11.071], [5.663, 5.964, 8.565], [4.306, 8.141, 6.4], [8.296, 1.01, 6.236], [9.176, 7.722, 11.591], [9.199, 0.4, 12.195], [8.242, 5.737, 7.56], [5.286, 4.387, 8.499], [8.458, 2.892, 13.394], [10.488, 8.053, 6.514], [6.395, 3.799, 7.49], [8.722, 1.954, 12.112], [2.153, 3.563, 5.78], [5.218, 3.778, 9.974], [1.368, 9.868, 9.349], [10.472, 4.449, 11.935], [8.825, 5.439, 6.074], [1.291, 8.271, 9.118], [3.838, 4.085, 7.837], [4.091, 1.485, 9.55], [0.458, 5.923, 12.462], [0.274, 1.742, 6.07], [4.234, 2.654, 12.052], [5.399, 9.606, 13.108], [6.728, 1.001, 6.567], [0.624, 3.317, 6.314], [4.22, 10.074, 14.106], [7.834, 6.6, 9.813], [6.024, 0.336, 10.716], [6.477, 1.127, 8.195], [5.366, 0.514, 9.238], [8.954, 4.39, 12.687], [7.84, 10.13, 12.596], [2.559, 3.615, 10.048], [6.797, 8.0, 7.584], [1.052, 3.412, 9.447], [1.538, 8.068, 5.996], [9.853, 0.628, 8.264], [2.889, 5.972, 6.325], [6.051, 10.086, 6.143], [0.222, 7.457, 11.862], [0.79, 1.893, 9.913], [4.785, 4.361, 5.42], [10.379, 10.732, 13.235], [10.533, 4.369, 10.334], [8.934, 2.217, 17.792], [0.195, 0.453, 9.589], [9.567, 6.902, 5.776], [9.703, 10.425, 10.734], [6.429, 9.795, 11.886], [7.646, 7.232, 11.266], [9.976, 4.324, 5.744], [4.895, 9.647, 8.464], [7.15, 6.618, 8.377], [6.222, 2.207, 5.583], [4.24, 9.371, 15.634], [1.146, 7.585, 10.569], [7.487, 4.775, 5.311], [0.604, 3.731, 7.868], [3.409, 4.463, 6.303], [5.507, 8.925, 7.146], [6.265, 3.812, 5.869], [3.964, 2.846, 10.474], [1.524, 1.552, 15.117], [0.049, 7.833, 8.166], [0.871, 3.335, 12.622], [2.859, 7.511, 6.764], [6.905, 3.071, 13.79], [9.984, 9.557, 6.165], [4.563, 1.097, 14.631], [9.77, 0.587, 6.657], [9.481, 3.974, 21.506], [2.488, 9.225, 21.513], [7.731, 10.638, 21.991], [4.231, 1.579, 23.52], [5.736, 9.896, 17.659], [8.634, 6.898, 16.311], [0.9, 0.724, 16.846], [5.983, 2.726, 23.094], [2.975, 8.175, 18.485], [2.225, 6.801, 14.866], [4.236, 9.27, 23.471], [9.605, 9.55, 19.221], [6.626, 6.256, 17.312], [2.484, 6.503, 21.703], [7.734, 6.829, 23.516], [0.761, 5.285, 19.866], [7.732, 5.388, 21.99], [2.483, 3.975, 21.509], [9.175, 6.909, 14.257], [5.986, 3.972, 21.507], [4.232, 10.638, 21.995], [5.976, 4.285, 18.531], [9.482, 9.223, 21.51], [2.0, 8.045, 16.569], [0.734, 6.829, 23.518], [5.981, 1.251, 21.706], [7.733, 1.58, 23.516], [7.112, 8.22, 15.812], [4.806, 3.029, 13.949], [5.019, 2.815, 16.215], [9.482, 2.726, 23.091], [4.234, 4.021, 23.465], [10.609, 7.466, 16.121], [2.485, 7.974, 23.096], [2.483, 1.253, 21.705], [0.732, 1.581, 23.518], [4.235, 6.827, 23.516], [4.253, 5.816, 19.815], [7.661, 5.771, 19.914], [0.888, 9.453, 17.85], [0.733, 10.64, 21.994], [4.233, 5.388, 21.99], [6.425, 2.792, 19.694], [9.573, 5.42, 17.619], [3.227, 5.25, 15.673], [2.358, 6.468, 19.417], [8.311, 2.509, 19.266], [5.111, 4.874, 14.978], [0.683, 10.712, 19.941], [5.984, 7.975, 23.092], [2.483, 2.726, 23.094], [0.732, 9.271, 23.469], [4.618, 0.961, 16.897], [7.809, 5.218, 15.309], [2.915, 3.91, 14.103], [9.483, 1.25, 21.703], [2.418, 9.858, 19.372], [5.981, 9.223, 21.507], [6.49, 4.222, 16.485], [4.321, 10.247, 19.932], [5.984, 6.5, 21.701], [2.76, 0.729, 17.721], [7.73, 9.272, 23.466], [5.363, 1.69, 18.605], [7.733, 4.022, 23.468], [7.657, 10.184, 19.83], [0.73, 4.022, 23.465], [0.733, 5.39, 21.991], [9.484, 7.975, 23.094], [9.484, 6.502, 21.704], [8.846, 7.926, 18.271], [9.56, 6.35, 19.398], [0.755, 8.182, 13.202], [5.639, 8.075, 16.892], [0.551, 7.808, 19.738], [0.581, 4.579, 17.067], [2.064, 3.73, 16.435], [5.971, 9.543, 19.534], [10.86, 4.954, 15.204], [6.032, 6.056, 19.108], [9.59, 2.679, 14.516], [1.049, 3.22, 14.549], [1.866, 5.954, 17.504], [2.862, 10.017, 13.29], [4.133, 6.935, 16.566], [8.07, 5.714, 13.661], [10.434, 2.821, 17.409], [7.076, 6.267, 12.4], [0.446, 6.711, 14.467], [1.225, 9.821, 13.761], [7.79, 2.717, 16.782], [1.34, 9.68, 15.509], [9.412, 0.611, 17.695], [5.848, 7.861, 18.93]]}, "run_times": ["melt and quench of 2 cells with the learned potential PET-MAD, 64 runs (166 atoms): 2,433 to 7,485 s each on 4 vCPUs (AMD EPYC, Intel Xeon).", "r²SCAN relaxation, 128 runs (166 atoms): 93 to 1,123 s each on 16 vCPUs (AMD EPYC, Intel Xeon).", "HSE06 single point, 4 runs (166 atoms): 483 to 681 s each on 16 vCPUs (AMD EPYC)."]}